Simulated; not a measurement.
{"formula": "K3Cd2OsO6", "space_group": "C2/m", "property": "orbital make-up of the electronic states", "method": {"name": "r²SCAN, with Löwdin's projections of the states", "program": "our DFT code", "known_error": "In our tests on 61 crystals, our DFT code and VASP agreed within 0.05 eV on a centre and 1 point on a share nine times in ten, but another choice of orbitals often changes a share by 10 to 60% of itself, and typically moves a centre by 0.1 eV, or by 0.3 for an early metal's d and 0.7 for a metal's p."}, "notes": ["Our DFT code projects the states on free atoms' orbitals, made orthogonal by Löwdin's method, and our own script averages over energy, so counts and shares are approximate.", "A shell's centre is the mean energy of the middle 80% of its filled states, over all its element's atoms, and its marks are the means around their 10% and 90% points. Its count includes its share of the bonds, so a formally empty shell has one too.", "What a shell has below the lowest energy that is counted, as in the 2s bands of N, O and F, is left out, so its count can be short.", "In our tests against measurement (in arXiv:1505.05245 and arXiv:2007.11150), r²SCAN put the d states of Zn and Cd 1.6 to 3.2 eV too high.", "Energies are from the valence-band top, and states are counted down to −12 eV, or −17 for K 3p and Cd 4d. A shell may have gaps between its marks, so its centre is a mean and needn't be a level. Weight in a distant band can pull a mark far out, and the centre too.", "The shares of the highest filled and the lowest empty state are means over any states that are degenerate with them. Those within 0.3 eV can differ, since a flatter band nearby can outweigh that state.", "The rest of the states lies in shells that aren't named, such as most elements' outer s, or in no orbital, as between the atoms. Most metals' empty p shells aren't projected on, so their neighbours' counts and shares take in part of that weight.", "These states are calculated without spin–orbit coupling, which would split Os 5d.", "The remaining notes are on the crystal's structure and ground state.", "The magnetic orders were compared without spin–orbit coupling, which is strong on Os, and can change which is lowest.", "r²SCAN can choose the wrong magnetic order, or give one to a crystal that really has none."], "caution": "The crystal's structure or ground state is in some doubt; see the notes after the results.", "values": {"filled_shells": {"K 3p": {"electrons_per_atom": 5.9, "centre_eV": -13.65, "lower_mark_eV": -14.2, "upper_mark_eV": -13.4}, "Cd 4d": {"electrons_per_atom": 9.9, "centre_eV": -7.6, "lower_mark_eV": -7.8, "upper_mark_eV": -6.2}, "Os 5d": {"electrons_per_atom": 5.2, "centre_eV": -4.07, "lower_mark_eV": -6.2, "upper_mark_eV": -0.3}, "O 2p": {"electrons_per_atom": 5.1, "centre_eV": -3.1, "lower_mark_eV": -5.8, "upper_mark_eV": -1.3}}, "shares_within_0.3_eV_of_the_valence_band_top_percent": {"O 2p": 49, "Os 5d": 44, "Cd 4d": 1, "the rest": 6}, "shares_within_0.3_eV_of_the_conduction_band_bottom_percent": {"Os 5d": 62, "O 2p": 22, "the rest": 16}, "shares_of_the_highest_filled_state_percent": {"O 2p": 52, "Os 5d": 43, "Cd 4d": 1, "the rest": 4}, "shares_of_the_lowest_empty_state_percent": {"Os 5d": 62, "O 2p": 17, "the rest": 21}}, "structure": {"cell": {"a": 5.805, "b": 10.032, "c": 6.262, "beta": 108.04}, "sites": [["K", "2a", 0, 0, 0], ["K", "4g", 0, 0.326, 0], ["Cd", "4h", 0, 0.1658, 0.5], ["Os", "2d", 0, 0.5, 0.5], ["O", "4i", 0.2764, 0, 0.6871], ["O", "8j", 0.2051, 0.3562, 0.6835]], "relaxed_in": "r²SCAN", "starting_structure": "a calculated one from the Alexandria database"}, "ground_state": {"method": "r²SCAN", "program": "our DFT code", "energy_above_hull_meV_per_atom": 8, "magnetic_order": "antiferromagnetic"}, "notes_on_the_results": {"notes": ["The highest energy at which K 3p holds most of the states is −13.28 eV, and the next band begins 5.35 eV above that.", "The remaining notes are on the crystal's structure and ground state.", "A non-collinear magnetic order, of which none was calculated, is likely to be lower.", "Without a U, the gap in r²SCAN of a compound with moments on an open d shell can be several times too narrow."]}, "run_times": {"this_property": ["Our DFT code, r²SCAN single point with density of states (24 atoms, 80 k-points, 640-point k-mesh for the density of states, spin-polarised): 3.8 min on 16 vCPUs (Intel Xeon)."]}}